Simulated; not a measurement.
{"formula": "LaMg3P3", "space_group": "R-3", "property": "band gap", "method": {"name": "HSE06, without phonons or spin–orbit coupling, but for the values that name the coupling", "program": "dft", "known_error": "In our tests on 150 semiconductors to which it gave 1 to 4 eV, HSE06 missed the measured gap by 0.3 eV on average, and was up to about 1 eV too narrow in ionic ones."}, "notes": ["HSE06's band edges were sought on its k-mesh, at points where the ground state's bands lie at or near their edges, and where its own levels pointed to a narrower gap. So a place that symmetry doesn't fix is usually taken from those bands, and is only rough.", "Coordinates of k are in the reciprocal axes of the conventional cell."], "caution": "The crystal's structure or ground state is in some doubt; see the notes after the results.", "values": {"band_gap_eV": 1.81, "gap_type": "indirect", "valence_top_at": "Γ", "conduction_bottom_at": "near k = (0, 0.5, 0.5)", "least_direct_gap_eV": 2.27, "least_direct_gap_at": "near k = (0.46, −0.45, 0.23)", "band_gap_with_spin_orbit_eV": 1.81}, "structure": {"cell": {"a": 7.425, "c": 21.057}, "sites": [["La", "6c", 0, 0, 0.167], ["Mg", "18f", 0.008, 0.3148, 0.621], ["P", "18f", 0.0047, 0.3548, 0.413]], "relaxed_in": "r²SCAN", "starting_structure": "a calculated one from the Alexandria database"}, "ground_state": {"method": "r²SCAN", "program": "dft", "energy_above_hull_meV_per_atom": 38, "band_gap_eV": 1.56, "magnetic_order": "none"}, "notes_on_the_results": {"notes": ["Spin–orbit coupling doesn't change the gap in r²SCAN on this structure, and so is taken not to change HSE06's.", "The remaining notes are on the crystal's structure and ground state.", "Another structure of this formula, one built by analogy with a form of LaZn₃P₃, in space group P6_3/mmc, lies 19 meV per atom below the crystal."]}, "run_times": {"this_property": ["HSE06 single point with band energies (14 atoms, 3×3×3 k-mesh, bands at 5 k-points): 14 s on 16 vCPUs (AMD EPYC).", "r²SCAN+SOC single point with band energies (14 atoms, 3×3×3 k-mesh, with a search for the band edges over many further k-points): 7 s on 16 vCPUs (AMD EPYC).", "Together these used 5.6 vCPU-minutes.", "Of these, the runs added for a study of the band edges with spin–orbit coupling (methods run: r²SCAN+SOC) used 1.9 vCPU-minutes.", "A calculation may also rest on runs that weren't added for it."]}}